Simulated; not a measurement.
{"formula": "BaVF5", "space_group": "P2_12_12_1", "property": "Bader charges", "method": {"name": "r²SCAN+U (U = 1 eV on V), with Bader's analysis of the density", "program": "our DFT code", "known_error": "In our tests on over 100 crystals, our DFT code's and VASP's mean charges of an element differed by 0.01 e in the median, and by about 0.3 e at most, in perchlorates, where our DFT code's match a calculation with all the electrons."}, "notes": ["A Bader charge is not an oxidation state: in a salt it's usually smaller, and in an alloy it also counts how the atoms share the space.", "Our own script averages the atoms' charges, and gives any maximum of the density on a bond between two like atoms of a non-metal or metalloid to those atoms.", "The remaining notes are on the crystal's structure and ground state.", "In our tests on five chlorides and bromides, the gap in r²SCAN with a U was up to 1.5 eV too narrow. We have tested no fluoride, whose gap may be several eV too narrow.", "r²SCAN+U can choose the wrong magnetic order, or give one to a crystal that really has none."], "structure": {"cell": {"a": 5.07, "b": 5.622, "c": 14.093}, "sites": [["Ba", "4a", 0.2168, 0.1575, 0.1583], ["V", "4a", 0.198, 0.1459, 0.4141], ["F", "4a", -0.0076, 0.8701, 0.0046], ["F", "4a", 0.048, 0.8916, 0.4839], ["F", "4a", 0.0995, 0.6499, 0.1754], ["F", "4a", 0.1464, 0.0742, 0.8289], ["F", "4a", 0.1737, 0.5935, 0.8414]], "relaxed_in": "r²SCAN+U (U = 1 eV on V)", "starting_structure": "a guess, made by putting other elements into another crystal's structure, and relaxing or resizing it with learned potentials"}, "values": {"mean_charges_e": {"Ba": 1.77, "V": 2.1, "F": -0.77}, "mean_basin_volumes_Å3": {"Ba": 23.3, "V": 7.7, "F": 13.9}}, "ground_state": {"method": "r²SCAN+U", "program": "our DFT code", "energy_above_hull_meV_per_atom": 0, "magnetic_order": "antiferromagnetic"}, "run_times": {"this_property": ["Our DFT code, r²SCAN+U single point with Bader charges (28 atoms, 100 k-points, spin-polarised): 2.3 min on 16 vCPUs (AMD EPYC)."]}}